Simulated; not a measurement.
{"formula": "TlIn2NpI6", "space_group": "R3", "property": "refractive index and optical absorption", "method": {"name": "r²SCAN+rVV10 by independent particles, moved to HSE06's gap, without excitons, local fields, phonons or spin–orbit coupling", "program": "dft", "known_error": "We have no test on magnets, and in our tests on 54 other crystals with direct gaps over 1.2 eV, it missed the refractive index measured below the gap by 3% on average."}, "notes": ["In a magnet one shift for all transitions is crude, and those within an ion's own shell, which colour many such crystals, are missing. With Tl and Np, spin–orbit coupling could lower the edge by anything from almost nothing to about 1.2 eV, and no value from this spectrum is corrected for that. If p, d or f levels of Tl, Np and I form a band edge, spin–orbit coupling mixes them, which can brighten a weak or forbidden transition, though not one that parity forbids, and can shrink the spread between polarisations. r²SCAN+rVV10 misplaces the f levels of Np, so the transitions from or to them are unreliable.", "Spin–orbit coupling, which is left out, splits a partly filled f shell, and may change the gap and this spectrum markedly.", "The onsets share the error of HSE06's gap. We have no test on such magnets, and in our tests on four magnetic dioxides of actinides HSE06 missed the measured gap by 0.3 eV on average.", "Coordinates of k are in the reciprocal axes of the conventional cell.", "The remaining notes are on the crystal's structure and ground state.", "A partly filled 5f shell has several states in r²SCAN, and a calculation can end in one that is up to 0.1 eV per atom above the lowest, with another gap and another ranking of the magnetic orders.", "The ground state's moments on neptunium are the spins alone, without the orbital moments that spin–orbit coupling brings. The real moments on neptunium, and their order, may be quite different, or they may vanish.", "r²SCAN puts the filled 5f levels of neptunium too high and the empty ones too low, so the real gap may be much wider than r²SCAN's, as it was by 1.5 to 2 eV in our tests of three dioxides.", "r²SCAN+rVV10 can choose the wrong magnetic order, or give one to a crystal that really has none."], "caution": "The crystal's structure or ground state is in some doubt; see the notes after the results.", "values": {"refractive_index_at_long_wavelengths": 2.14, "electronic_permittivity": 4.57, "refractive_index_at_589_nm": 2.24, "refractive_index_at_589_nm_by_polarisation": {"across c": 2.25, "along c": 2.21}, "birefringence_at_long_wavelengths": 0.037, "birefringence_at_589_nm": 0.042, "abbe_number": 15, "onset_of_direct_absorption_at_1_per_μm_eV": 3.23, "onset_above_band_gap_eV": 0.35, "onset_of_direct_absorption_at_10_per_μm_eV": 3.9, "direct_absorption_at_589_nm_per_μm": 0, "efficiency_of_an_ideal_solar_cell_0.5_μm_thick_by_direct_absorption_percent": 1.6}, "structure": {"cell": {"a": 8.602, "c": 21.299}, "sites": [["Tl", "3a", 0, 0, 0], ["In", "3a", 0, 0, 0.2022], ["In", "3a", 0, 0, 0.7219], ["Np", "3a", 0, 0, 0.5156], ["I", "9b", -0.0111, 0.7121, 0.6087], ["I", "9b", 0.0606, 0.3432, 0.1025]], "relaxed_in": "r²SCAN+rVV10", "starting_structure": "a calculated one from the Alexandria database"}, "ground_state": {"method": "r²SCAN+rVV10", "program": "dft", "energy_above_hull_meV_per_atom": 69, "magnetic_order": "ferromagnetic", "kind_of_order_is_decided_in_this_method": false}, "notes_on_the_results": {"notes": ["Every transition is moved up by 1.24 eV, which makes the least direct gap 3.04 eV, as in HSE06. The band gap in HSE06 is 2.88 eV, and without phonons nothing is absorbed between the two.", "The transition across r²SCAN+rVV10's least direct gap, at a point near k = (0, 0, 0.72), is forbidden or nearly so: its Kane energy 2|p|²/m is under 0.01 eV. The first transition at that point whose mean Kane energy is 1 eV or more lies 0.87 eV higher.", "Some polarisation reaches 1 per μm at 3.22 eV, and at 3.30 eV all of them do, a spread of 0.08 eV. By axis, it is first reached at 3.30 eV across c and 3.22 eV along c. In between, the strongest absorption falls back to 1.0 per μm, at 3.28 eV.", "Up to 10 eV, the mean ε₂, smoothed by 0.1 eV, has a peak of 9.1 at 5.9 eV.", "Sunlight (AM1.5G) offers 2.6 mA/cm² above the band gap of 2.88 eV, of which a film 500 nm thick on a mirror, with no reflection at its front, absorbs 0.7 by direct transitions. With only the radiative loss of a perfect absorber with that gap, a film's efficiency would be 1.6%.", "The remaining notes are on the crystal's structure and ground state.", "The crystal's relaxation moved far from the starting structure.", "The magnetic order is undecided, since the lowest states are too close to rank with confidence. The spins lie 8.6 Å or more apart and hardly couple, so they would be paramagnetic at all but the lowest temperatures.", "The gap depends on the order: in r²SCAN+rVV10 and on the same k-points, another state, with opposed spins and no net moment, has a gap that is 0.08 eV wider."]}, "run_times": {"this_property": ["HSE06 single point with band energies, 2 runs (10 atoms, 16 k-points, bands at 4 k-points, spin-polarised): 3.7 to 4.0 min each on 16 vCPUs (Intel Xeon).", "PBEsol+U single point, 3 runs (10 atoms, 9 k-points, spin-polarised): 22 to 88 s each on 4 vCPUs (Intel Xeon), summing to 3.1 min.", "PBEsol+U search for the lowest filling of the orbitals (10 atoms, 9 k-points, spin-polarised, light settings): 3.7 min on 4 vCPUs (Intel Xeon).", "r²SCAN+rVV10 single point with independent-particle optics, 2 runs (10 atoms, 108 k-points, spin-polarised): 6.2 min (1 k-point for the optics, 36 empty bands) and 25 min (87 empty bands, k·p interpolation between the k-points) on 16 vCPUs (Intel Xeon).", "Together these used 11 vCPU-hours."]}}